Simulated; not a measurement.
{"title": "Diffusion of Rh through Hf, as an interstitial", "series": ["Guests in Hf, between the sites", "Rh in elemental metals, between the sites"], "method": "Plane-wave PAW DFT in our DFT code, in a neutral periodic cell of the ideal crystal, of fixed size, at 0 K, with no zero-point energy or spin–orbit coupling. The learned potential PET-MAD-S 1.6 proposed starting structures, and gives none of the values. r²SCAN relaxed them with quicker settings: a 2×2×2 k-mesh, a smearing of 0.2 eV, coarser grids, larger cores for a host's late metals, and plane waves that fade out around 390 eV. r²SCAN's energies are single points at those structures, on a 5×5×5 mesh (interpolated from a coarser one) with that cutoff at 450 eV and a search for lower electronic and magnetic states, and are extrapolated from a smearing of 0.1 eV to none. PBEsol, RPBE and optB86b-vdW gave single points on the coarse mesh, with spin only where r²SCAN has moments and with those structures stretched to each one's own lattice, and take r²SCAN's correction for the mesh.", "search": "The potential found 4 forms and tried 41 paths between them. r²SCAN then made 21 relaxations, screened the saddles that could matter by single points, and made 25 climbing-image elastic bands, from bent starts. No saddle's vibrations were calculated. The search lets the guest push out a host atom that stays near, but adds no other defect to the ideal crystal. This is diffusion through the perfect lattice, while in a real film grain boundaries are often much faster.", "definitions": "The migration barrier is the highest saddle of the lowest path found on which the guest can travel without end, over the defect's lowest form. The highest saddle over the guest's own element is the solution energy plus the barrier. The guest comes from face-centred cubic Rh. A relaxation volume is by how much the defect would swell the crystal at a fixed shape (which the bulk modulus also assumes), and directions are on the conventional cell's three axes.", "known_errors": "Against measurements, the main method's activation energies, by the lower of both routes, were 24% off on average (0.28 eV, and at worst 56% too low, for Ni in Zr) for 5 fast diffusers in Ti and Zr. Differences between guests in one host were off by 0.26 eV, which is 26% of their mean size, and 6 of the 6 over 0.3 eV had the right sign. That misses our mark for the values. The barrier wasn't checked apart from the other terms. In tests, a final mesh 1.6 times as dense moved 9 barriers by 0.01 eV on average (0.4% of their size, and 0.03 eV at most), and 21 vacancies' formation energies by 0.03 eV on average (1.4% of their size, and 0.13 eV at most). Cells of twice the size moved 14 barriers by 0.09 eV on average (3.0% of their size, and 0.39 eV at most), and 12 vacancies' formation energies by 0.07 eV on average (2.3% of their size, and 0.29 eV at most). VASP in our DFT code's place moved 7 barriers by 0.01 eV on average (0.3% of their size, and 0.02 eV at most), and 4 vacancies' formation energies by 0.01 eV on average (0.3% of their size, and 0.02 eV at most). The search can miss a lower path or form. Of 53 routes that a test searched again, twice as hard and with other potentials, 4 ended with a saddle or a resting form over 0.1 eV lower, and 2 with one that much higher, by up to 23% of the barrier. ", "host": {"name": "Hf", "structure": "hexagonal close-packed", "space_group": "P6_3/mmc (194)", "r²SCAN lattice constants, Å": [3.199, 3.199, 5.047], "r²SCAN bulk modulus, GPa": 110, "supercell": "96 sites, at least 12.79 Å from their images"}, "values": {"migration barrier, eV": {"r²SCAN": 0.11, "PBEsol": 0.14, "RPBE": 0.17, "optB86b-vdW": 0.16}, "solution energy, eV": {"r²SCAN": 1.11, "PBEsol": 1.22, "RPBE": 1.1, "optB86b-vdW": 1.19}, "highest saddle over the guest's own element, eV": {"r²SCAN": 1.22, "PBEsol": 1.36, "RPBE": 1.28, "optB86b-vdW": 1.35}, "highest saddle over the guest on a host's site, eV": {"r²SCAN": 1.71, "PBEsol": 1.83, "RPBE": 1.8, "optB86b-vdW": 1.87}, "directions": "That barrier is for travel along [0 1 0] or any equivalent.", "migration barrier within the (0 0 1) plane or any equivalent, eV": {"r²SCAN": 0.13, "PBEsol": 0.16, "RPBE": 0.17, "optB86b-vdW": 0.17}, "migration barrier in all three dimensions, eV": {"r²SCAN": 0.14, "PBEsol": 0.15, "RPBE": 0.24, "optB86b-vdW": 0.16}, "agreement": "r²SCAN, PBEsol, RPBE and optB86b-vdW put the migration barrier from 0.11 to 0.17 eV, a spread of 55% of r²SCAN's value."}, "rates": {"about": "Each is log₁₀ of a rate in s⁻¹, as ν exp(−E/kT) with that functional's energy. ν is 0.86 THz, the frequency in a sine-shaped well of the limiting hop's r²SCAN height, length and mass. That leaves out the entropy and the number of equivalent hops, which can add two or more decades, and an error of 0.1 eV is 0.75 decades at 400 °C. Where the barrier is under a few kT, this law doesn't hold.", "one interstitial's passages over the highest saddle": {"100 °C": {"r²SCAN": 10.4, "PBEsol": 10.1, "RPBE": 9.6, "optB86b-vdW": 9.7}, "400 °C": {"r²SCAN": 11.1, "PBEsol": 10.9, "RPBE": 10.6, "optB86b-vdW": 10.7}, "800 °C": {"r²SCAN": 11.4, "PBEsol": 11.3, "RPBE": 11.1, "optB86b-vdW": 11.2}}}, "the lowest form, in r²SCAN": {"form": "The guest lies off the sites, 1.75 Å from the nearest. Empty or shared site: Hf (1.7 Å from the guest). An atom of Hf lies off the sites, 2.45 Å from the guest.", "guest's nearest atoms' distances, Å": {"Hf": [2.45, 2.5, 2.51, 2.54, 2.55, 2.79]}, "guest's moment, μB": 0.0, "relaxation volume, Å³": 21.6, "atoms around the guest (x y z from it, Å)": "Hf -1.66 -0.90 -1.56; Hf 0.49 -1.70 1.77; Hf -1.25 1.29 1.76; Hf 2.15 -0.67 -1.18; Hf 0.46 2.21 -1.17; Hf 2.01 1.18 1.53; Hf -2.67 -1.53 1.33; Hf 0.34 -3.33 -0.96"}, "the highest saddle, in r²SCAN": {"on a hop in which": "the guest moves 2.39 Å and an atom of Hf moves 1.01 Å", "guest's nearest atoms' distances, Å": {"Hf": [2.39, 2.41, 2.65, 2.71, 2.86, 2.88]}, "guest's moment, μB": 0.0, "relaxation volume, Å³": 19.2, "atoms around the guest (x y z from it, Å)": "Hf 1.59 -1.75 0.32; Hf -1.25 2.04 0.28; Hf -1.17 -0.12 -2.38; Hf 2.04 1.75 0.26; Hf -2.65 -1.04 0.21; Hf -1.05 -0.14 2.68; Hf 2.12 -0.11 -2.31; Hf 0.46 2.65 -2.27"}, "path": {"about": "Energies here are r²SCAN's with the quicker settings, over form A, which is the lowest with the final ones. These hops can be repeated without end, and each round advances the guest by 3.2 Å along [0 1 0] on average.", "forms": {"A": {"energy, eV": 0.0, "form": "The guest lies off the sites, 1.75 Å from the nearest. Empty or shared site: Hf (1.7 Å from the guest). An atom of Hf lies off the sites, 2.45 Å from the guest."}, "B": {"energy, eV": 0.0, "form": "The guest lies off the sites, 1.29 Å from the nearest. Empty or shared site: Hf (1.3 Å from the guest). An atom of Hf lies off the sites, 2.38 Å from the guest."}}, "hops": [{"from": "A", "to": "B", "in which": "the guest moves 2.39 Å and an atom of Hf moves 1.01 Å", "top, eV": 0.12}, {"from": "B", "to": "A", "in which": "the guest moves 2.39 Å and an atom of Hf moves 1.01 Å", "top, eV": 0.12}]}, "run_times": ["r²SCAN relaxation of the perfect supercell, in our DFT code (96 atoms): 105 s on 16 vCPUs (AMD EPYC).", "r²SCAN single points at the full cutoff, on the fine mesh with a search for lower electronic states, and on the coarse mesh, in our DFT code (96 atoms): 726 s on 32 vCPUs (AMD EPYC).", "single points in PBEsol, RPBE, optB86b-vdW, in our DFT code (96 atoms): 351 s on 8 vCPUs (AMD EPYC).", "relaxations of a reference crystal or molecule in each functional, in our DFT code, 4 runs (1 to 2 atoms): 6 to 24 s each on 8 vCPUs (AMD EPYC).", "a search for forms and paths with the learned potential PET-MAD-S 1.6, which only proposes structures (97 atoms): 374 s on 8 vCPUs (AMD EPYC).", "a stretch of the search for the lowest path, which is many r²SCAN relaxations and elastic bands, in our DFT code (97 atoms): 1,321 s on one H100.", "r²SCAN single points at the full cutoff, on the fine mesh with a search for lower electronic states, and on the coarse mesh, in our DFT code, 5 runs (97 atoms): 56 to 71 s each on one H100.", "single points in PBEsol, RPBE, optB86b-vdW, in our DFT code (97 atoms): 49 s on one H100."]}